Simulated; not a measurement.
{"reaction": "TaEtCl4 → TaHCl4 + C2H4", "what": "β-Hydride elimination from Et in tetrachloro(ethyl)tantalum, in the gas", "ligands": {"Et": "ethyl"}, "about": "Each species is calculated as one uncharged molecule in vacuum, in its lowest form found, whatever its form in a real solid, liquid or vapour. Molecules are chosen to fill series, and some have never been made.", "series": ["β-Hydride elimination from X in TaCl4X, in the gas", "β-Hydride elimination from Et in TaEtZ4, in the gas"], "method": {"program": "The DFT code, in Gaussian basis sets, with all electrons and scalar relativity (X2C).", "structures": "Shapes, conformers and spins were searched with the learned potential OrbMol-v2. The lowest few of each spin were then relaxed in PBE0-D3(BJ), which also gave the harmonic vibrations. That used x2c-TZVPPall on C and H, and the energies' basis on other atoms.", "energies": "Single points on those structures, each with a search for lower electronic states, in x2c-TZVPPall (quadruple zeta from K on) with added diffuse functions, and with no counterpoise correction. Open shells are unrestricted, and so is a singlet where that lowers it. Each species has the spin that is lowest in ωB97M-V, which is the main method. ωB97M(2) is a double hybrid.", "CCSD(T)": "On restricted Hartree–Fock orbitals, in x2c-TZVPPall, plus MP2's change on going to x2c-QZVPPall with added diffuse functions. Hf to Hg instead have cc-pwCVTZ-PP and cc-pwCVQZ-PP, with core potentials. The valence is correlated, with any shells just under it, and the rest is frozen. It isn't extrapolated to a complete basis.", "thermal_terms": "An ideal gas at 1 bar, of rigid rotors with PBE0-D3(BJ)'s unscaled harmonic vibrations. The entropy of modes under about 100 cm⁻¹ is damped by Grimme's formula. Only one conformer counts, so entropies and free energies of floppy molecules are rough. All the methods share these terms, and the spin–orbit shift.", "charges_and_bond_orders": "Intrinsic charges and spin populations come from the DFT code's own form of intrinsic atomic orbitals, and bond orders are Wiberg–Mayer indices in similar orbitals.", "spin_orbit_coupling": "Its shift is that of self-consistent two-component PBE0, in a triple-zeta basis with spin–orbit core potentials on heavy atoms. A light degenerate radical has its first-order lowering instead, and a free F, Cl or Br atom has its hydride's shift plus that lowering (an atom's from the DFT code's built-in PBE atom)."}, "check_against_measurements": "This kind of step is unchecked, as the check had no such case. On 16 measured enthalpies of reductive elimination (of H2, CH4, SiH4 or a halogen, mostly from groups 13 and 14), ωB97M-V is off by a mean of 11 kJ/mol (3.7%), and passes the marks that were set beforehand.", "check_of_the_search": "Of 139 random reactions that were searched again, with 2.5 times the effort and other random starts, 0 of 263 species and 2 of 32 saddles came out over 4 kJ/mol lower. The largest fall in a barrier was 41 kJ/mol (13%). The reaction enthalpies moved by a mean of 0.1 kJ/mol (0.04%). That leaves out 1 whose repeat hadn't ended.", "products_less_reactants": {"enthalpy_at_298_K_kJ_per_mol": {"ωB97M-V": 121.9, "PBE0-D3(BJ)": 135.5, "r²SCAN-D4": 129.5, "ωB97M(2)": 126.6, "CCSD(T)": 120.6}, "agreement": "The 5 values agree on its sign. They span 15 kJ/mol, or 12% of ωB97M-V's.", "its_parts_kJ_per_mol": {"ωB97M-V electronic energy": 136.3, "spin–orbit shift": 0.1, "PBE0-D3(BJ) zero-point energy": -15.8, "heating to 298 K": 1.3}, "PBE0-D3(BJ)_entropy_at_298_K_J_per_mol_K": 152, "ωB97M-V_Gibbs_energy_at_1_bar_kJ_per_mol": {"298 K": 76, "500 K": 44, "700 K": 13}, "D3(BJ)_dispersion's_part_of_PBE0's_value_kJ_per_mol": 15.1}, "barrier": {"path": "One step, in the reactant's spin, in which a hydrogen moves from the ligand's β carbon to the centre, through a four-membered ring. No other mechanism was searched, and one may be faster.", "search": "It's the lowest found in 16 tries with the learned potential OrbMol-v2, refined in PBE0-D3(BJ). It was followed downhill to both sides in PBE0-D3(BJ) too. ", "check_against_measurements": "This reaction counts as unchecked, as the check had too few cases like it. A check on 9 measured activation energies (of β-hydride elimination from alkyls of B, Al and Ga, and of the decay of SiH4, Si2H6 and GeH4) missed its marks, as only 5 gave a saddle in PBE0. With ωB97M-V added for such saddles, 9 of the same cases give one, and ωB97M-V is off by a mean of 10 kJ/mol (6.3%), and most on Si2H6, whose saddle lies under its products. Its changes between like molecules are 83% off, and too few are clear for a verdict.", "notes": ["In enthalpy the saddle lies below the separate products, so parting those takes more than this barrier."], "from_the_separate_reactants_to_the_saddle_without_tunnelling": {"enthalpy_at_298_K_kJ_per_mol": {"ωB97M-V": 101.7, "PBE0-D3(BJ)": 111.0, "r²SCAN-D4": 108.0, "ωB97M(2)": 102.2, "CCSD(T)": 102.6}, "agreement": "The 5 values agree on its sign. They span 9 kJ/mol, or 9% of ωB97M-V's.", "its_parts_kJ_per_mol": {"ωB97M-V electronic energy": 111.7, "spin–orbit shift": 0.7, "PBE0-D3(BJ) zero-point energy": -8.5, "heating to 298 K": -2.2}, "PBE0-D3(BJ)_entropy_at_298_K_J_per_mol_K": -16, "ωB97M-V_Gibbs_energy_at_1_bar_kJ_per_mol": {"298 K": 106, "500 K": 109, "700 K": 111}, "D3(BJ)_dispersion's_part_of_PBE0's_value_kJ_per_mol": -2.2}, "saddle_in_PBE0-D3(BJ)": {"imaginary_wavenumber_cm⁻¹": 110, "breaking": [{"bond": "C–H", "length_Å": 1.883, "order": 0.16}, {"bond": "Ta–C", "length_Å": 2.565, "order": 0.29}], "forming": [{"bond": "Ta–H", "length_Å": 1.761, "order": 0.65}], "moving_hydrogen's_intrinsic_charge_e": -0.14, "centre's_intrinsic_charge_e": 1.24, "atoms_Å": "Ta 0.000 0.000 0.000; C 0.559 -1.255 2.323; C -0.773 -1.023 2.222; H 1.204 -0.577 2.867; H 0.984 -2.208 2.038; H 1.450 -0.601 0.798; H -1.221 -0.152 2.681; H -1.442 -1.788 1.850; Cl 0.802 0.872 -1.931; Cl -0.006 -2.175 -0.784; Cl 0.538 1.860 1.264; Cl -2.301 0.299 0.023"}}, "rates": {"method": "Transition-state theory for this one path, with no tunnelling or recrossing. It's capped where the step or its reverse would outrun the collisions of hard spheres 5 Å across. It's the forward rate alone, in the high-pressure limit, so a small molecule at a reactor's pressure can be far slower, and a surface far faster. The rates aren't checked against measurements, and an error of 10 kJ/mol changes one 8-fold at 300 °C. The methods share their entropies, whose error can be tenfold too, and isn't in the spread.", "200 °C": {"log10_of_the_rate_per_s": {"ωB97M-V": 1.0, "PBE0-D3(BJ)": 0.0, "r²SCAN-D4": 0.3, "ωB97M(2)": 1.0, "CCSD(T)": 0.9}, "spread_across_methods_in_powers_of_ten": 1.0, "in_ωB97M-V": {"set_by": "the saddle", "ΔH_kJ_per_mol": 101, "log10_of_the_prefactor_of_exp(−ΔH/RT)_per_s": 12.2}}, "300 °C": {"log10_of_the_rate_per_s": {"ωB97M-V": 3.1, "PBE0-D3(BJ)": 2.3, "r²SCAN-D4": 2.5, "ωB97M(2)": 3.1, "CCSD(T)": 3.0}, "spread_across_methods_in_powers_of_ten": 0.9, "in_ωB97M-V": {"set_by": "the saddle", "ΔH_kJ_per_mol": 100, "log10_of_the_prefactor_of_exp(−ΔH/RT)_per_s": 12.3}}, "400 °C": {"log10_of_the_rate_per_s": {"ωB97M-V": 4.6, "PBE0-D3(BJ)": 3.9, "r²SCAN-D4": 4.1, "ωB97M(2)": 4.5, "CCSD(T)": 4.5}, "spread_across_methods_in_powers_of_ten": 0.7, "in_ωB97M-V": {"set_by": "the saddle", "ΔH_kJ_per_mol": 100, "log10_of_the_prefactor_of_exp(−ΔH/RT)_per_s": 12.3}}}, "species": [{"species": "TaEtCl4", "name": "tetrachloro(ethyl)tantalum", "formula": "C2H5Cl4Ta", "spin": "singlet", "starts_relaxed": {"by the learned potential": 24, "by DFT, until clearly higher": 2}, "in_PBE0-D3(BJ)": {"bonds_to_the_centre": [{"ligand": "Et", "count": 1, "distances_Å": {"Ta–C": 2.138}, "bond_order": 0.91, "relaxed_force_constant_N_per_m": 200, "ligand's_intrinsic_charge_e": -0.19}, {"ligand": "Cl", "count": 1, "distances_Å": {"Ta–Cl": 2.285}, "bond_order": 1.02, "relaxed_force_constant_N_per_m": 241, "ligand's_intrinsic_charge_e": -0.28}, {"ligand": "Cl", "count": 2, "distances_Å": {"Ta–Cl": 2.313}, "bond_order": 0.94, "relaxed_force_constant_N_per_m": 222, "ligand's_intrinsic_charge_e": -0.32}, {"ligand": "Cl", "count": 1, "distances_Å": {"Ta–Cl": 2.265}, "bond_order": 1.08, "relaxed_force_constant_N_per_m": 263, "ligand's_intrinsic_charge_e": -0.25}], "angles_degrees": {"C–Ta–Cl": [86, 116, 119], "Cl–Ta–Cl": [90, 93, 125, 171]}, "centre's_charge_e": {"intrinsic": 1.35, "Bader": 2.51}, "dipole_moment_D": 1.7, "highest_filled_level_eV": -8.38, "orbital_gap_eV": 5.21, "zero_point_energy_kJ_per_mol": 183.9, "entropy_at_298_K_J_per_mol_K": 447, "strongest_harmonic_infrared_bands_[cm⁻¹,km/mol]": [[365, 162], [397, 28], [409, 92], [525, 27], [3041, 16]], "atoms_Å": "Ta 0.000 0.000 0.000; C 1.665 -1.130 2.219; C 0.189 -0.819 1.966; H 1.795 -1.552 3.219; H 2.055 -1.859 1.506; H 2.285 -0.233 2.162; H -0.188 -0.096 2.690; H -0.418 -1.724 2.034; Cl 1.876 0.252 -1.279; Cl -0.218 -2.189 -0.716; Cl 0.378 2.054 0.995; Cl -2.101 0.554 -0.640"}}, {"species": "TaHCl4", "name": "tetrachlorohydridotantalum", "formula": "HCl4Ta", "spin": "singlet", "starts_relaxed": {"by the learned potential": 16, "by DFT, until clearly higher": 3}, "in_PBE0-D3(BJ)": {"bonds_to_the_centre": [{"ligand": "H", "count": 1, "distances_Å": {"Ta–H": 1.722}, "bond_order": 0.84, "relaxed_force_constant_N_per_m": 228, "ligand's_intrinsic_charge_e": -0.16}, {"ligand": "Cl", "count": 2, "distances_Å": {"Ta–Cl": 2.29}, "bond_order": 1.01, "relaxed_force_constant_N_per_m": 252, "ligand's_intrinsic_charge_e": -0.28}, {"ligand": "Cl", "count": 2, "distances_Å": {"Ta–Cl": 2.26}, "bond_order": 1.07, "relaxed_force_constant_N_per_m": 268, "ligand's_intrinsic_charge_e": -0.25}], "angles_degrees": {"Cl–Ta–Cl": [96, 122, 157], "Cl–Ta–H": [78, 119]}, "centre's_charge_e": {"intrinsic": 1.21, "Bader": 2.47}, "dipole_moment_D": 0.45, "highest_filled_level_eV": -8.66, "orbital_gap_eV": 5.42, "zero_point_energy_kJ_per_mol": 33.9, "entropy_at_298_K_J_per_mol_K": 381, "strongest_harmonic_infrared_bands_[cm⁻¹,km/mol]": [[368, 20], [383, 256], [409, 11], [906, 17], [1986, 88]], "atoms_Å": "Ta 0.000 0.000 0.000; H 0.245 1.136 -1.271; Cl 2.252 -0.191 -0.365; Cl -2.119 0.804 -0.321; Cl -0.493 -2.144 -0.519; Cl 0.180 0.693 2.144"}}, {"species": "C2H4", "name": "ethylene", "formula": "C2H4", "smiles": "C=C", "spin": "singlet"}], "run_times": ["search over shapes, conformers and spins, with the learned potential OrbMol-v2, 3 runs (6 to 12 atoms): 14 to 47 s each on 4 vCPUs (AMD EPYC).", "PBE0-D3(BJ) relaxations and vibrations, in the DFT code (12 atoms): 381 s on 8 vCPUs (AMD EPYC).", "single points in four functionals, with PBE0's charges and bond orders, in the DFT code, 2 runs (12 atoms): 165 to 181 s each on 8 vCPUs (AMD EPYC).", "PBE0-D3(BJ) relaxations and vibrations, in the DFT code, 2 runs (6 atoms): 10 to 422 s each on 4 vCPUs (AMD EPYC).", "single points in four functionals, with PBE0's charges and bond orders, in the DFT code, 2 runs (6 atoms): 17 to 115 s each on 4 vCPUs (AMD EPYC).", "PBE0 single points without and with spin–orbit coupling, in the DFT code, 2 runs (12 atoms): 15 to 23 s each on 8 vCPUs (AMD EPYC).", "CCSD(T) in a triple-zeta basis, and MP2 in a quadruple-zeta one, in the DFT code, 3 runs (6 to 12 atoms): 32 to 370 s each on 16 vCPUs (AMD EPYC).", "PBE0 single points without and with spin–orbit coupling, in the DFT code, 2 runs (6 atoms): 3 to 10 s each on 4 vCPUs (AMD EPYC).", "CCSD(T) in a triple-zeta basis, and MP2 in a quadruple-zeta one, in the DFT code (6 atoms): 5 s on 4 vCPUs (AMD EPYC).", "search for the saddle point, with the learned potential OrbMol-v2 (12 atoms): 128 s on 4 vCPUs (AMD EPYC).", "PBE0-D3(BJ) saddle search and vibrations, in the DFT code (12 atoms): 579 s on 8 vCPUs (AMD EPYC)."]}